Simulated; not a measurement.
{"formula": "In2AlP3", "space_group": "I-4m2", "property": "electric field gradients and quadrupole couplings", "method": {"name": "r²SCAN", "program": "dft", "known_error": "In our tests on 74 crystals, 83 quadrupole couplings of various elements lay typically 10% from the measured ones, and within 25% four times in five, though small ones can be far off."}, "notes": ["The gradients are for atoms at rest. Vzz is the tensor's principal value of largest size. A coupling is the size of eQVzz/h, for the isotope's tabulated quadrupole moment Q (Stone, IAEA, INDC(NDS)-0833, 2021). A site's number counts its element's sites in the structure's order.", "Spin–orbit coupling is left out, which can move the gradients at and beside In. In our tests it moved some heavy elements' by next to nothing, and Bi's in Bi₂Se₃ by over half.", "The remaining notes are on the crystal's structure and ground state.", "The gap in r²SCAN is typically 20 to 30% too narrow, by our tests."], "caution": "Some of these results are doubtful; see the notes after them.", "values": {"sites": {"In": {"Vzz_1e21_V_per_m2": -2.18, "asymmetry": 0.14, "isotope": "115In", "quadrupole_coupling_size_MHz": 40.6, "highest_NQR_line_MHz": 6.76}, "Al": {"Vzz_1e21_V_per_m2": 0.98, "asymmetry": 0.0, "Vzz_axis": "along c", "isotope": "27Al", "quadrupole_coupling_size_MHz": 3.48, "highest_NQR_line_MHz": 1.04}, "P1": {"Vzz_1e21_V_per_m2": 0.75, "asymmetry": 0.0}, "P2": {"Vzz_1e21_V_per_m2": -1.02, "asymmetry": 0.99}}}, "structure": {"cell": {"a": 4.067, "c": 17.308}, "sites": [["In", "4e", 0, 0, 0.3377], ["Al", "2a", 0, 0, 0], ["P", "2c", 0, 0.5, 0.25], ["P", "4f", 0, 0.5, 0.5737]], "relaxed_in": "r²SCAN", "starting_structure": "a calculated one, made by putting other elements into a structure from the Materials Project or the Crystallography Open Database and relaxing it with the learned potential PET-OMat"}, "ground_state": {"method": "r²SCAN", "program": "dft", "energy_above_hull_meV_per_atom": 15, "magnetic_order": "none"}, "notes_on_the_results": {"notes": ["By Löwdin's projections, Al's p orbital along the axis of Vzz holds 0.53 electrons, and the two across it 0.59 each on average. These counts move charge from anions to cations, so they compare only between sites with like neighbours, and to about 0.03 electron. In our tests an imbalance of under 0.2 electron followed the gradient poorly.", "Where the asymmetry is near 1, Vzz's sign and axis say little."]}, "run_times": {"this_property": ["r²SCAN single point with electric field gradients (6 atoms, 243 k-points): 6 s on 4 vCPUs (AMD EPYC).", "r²SCAN single point (6 atoms, 243 k-points): 7 s on 4 vCPUs (AMD EPYC).", "Together these used 52 vCPU-seconds."]}}